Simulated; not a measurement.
{"formula": "Mg2Ti3O8", "space_group": "P6_3mc", "property": "point defect", "of": {"defect": "F on O's site", "site": ["O", "6c", 0.1634, 0.8366, 0.2713]}, "method": {"name": "HSE06 supercell at one k-point, with the atoms held where r²SCAN left them after a search in PBEsol, and corrected for its size", "program": "VASP 6.6.1, with our DFT code for the band gap and the permittivities, and pydefect 0.10.1 for the correction"}, "notes": ["Only the nearest neighbours are listed, so longer bonds may be left out.", "In such a compound of Ti, HSE06's gap may be too wide as well as too narrow, and the levels' depths err with it.", "The remaining notes are on the crystal's structure and ground state.", "In a wide-gap oxide of Ti, V, Nb, Ta, Mo or W, the gap in r²SCAN is typically 0 to 15% below the measured edge of absorption, by our tests."], "caution": "Some of these results are doubtful; see the notes after them.", "structure": {"cell": {"a": 5.915, "c": 9.341}, "sites": [["Mg", "2b", "1/3", "2/3", 0], ["Mg", "2b", "1/3", "2/3", 0.3931], ["Ti", "6c", 0.1628, 0.8372, 0.6726], ["O", "2a", 0, 0, 0.0649], ["O", "2b", "1/3", "2/3", 0.7856], ["O", "6c", 0.1634, 0.8366, 0.2713], ["O", "6c", 0.4811, 0.5189, 0.5503]], "relaxed_in": "r²SCAN", "starting_structure": "a calculated one from the Materials Project"}, "values": {"host_band_gap_eV": 4.39, "stable_charges": [1, 0], "further_charges_may_be_stable": true, "transition_levels": [{"charges": "+1/0", "above_valence_band_eV": 3.79, "below_conduction_band_eV": 0.61}]}, "ground_state": {"method": "r²SCAN", "program": "our DFT code", "energy_above_hull_meV_per_atom": 48, "magnetic_order": "none"}, "notes_on_the_results": {"notes": ["Charges from +1 to −1 were calculated, in a supercell of 78 atoms whose images lie 10.2 Å apart. There, at one mean-value k-point, away from Γ, VASP relaxed twelve defect structures with PBEsol, and then, with r²SCAN, the best at each charge that the defect held. A relaxation stops, often at its first step in the second functional, once it is predicted to gain under 4 meV more in the first or 8 meV in the second, and that gain is counted. One that runs out of steps may have up to 50 meV left. The size correction (after Kumagai and Oba) uses a static permittivity of 8 to 83 by axis. Of three sites it is on the one that is lowest at a charge of +1, by 0.01 and 0.77 eV in PBEsol. Its other charges were started only there, and on another site its levels may differ. Of the four sites that O has, only three were calculated.", "VASP then ran HSE06 on two of the defect's structures and on the perfect cell, with the atoms held. Those are the states that were stable in r²SCAN or might become so, and the hybrid hasn't tested any other charge. The valence-band top is the perfect cell's highest level, moved by r²SCAN's step from its k-point to the true top, and the gap of 4.4 eV is HSE06's by our DFT code.", "As the Fermi level rises through the gap, the defect's charge goes from +1 to 0. (+1/0) lies 3.79 eV above the valence-band top and 0.61 eV below the conduction-band bottom. No negative state was found to be stable in the gap (but no starting structure put a second electron into the first one's distortion).", "Counting from the valence-band top, the study from r²SCAN's energies, in the same gap, has (+1/0) at 3.56 eV. That study's energy at a charge of 0 isn't plain r²SCAN's, whose self-interaction tends to spread a carrier. The trapped electron's energy is taken from its orbital, as calculated in the same structure without that carrier.", "At a charge of +1, it has 1 Mg at 2.06 Å and 2 Ti at 2.15 Å, where O had 2 Ti at 1.91 Å and 1 Mg at 2.08 Å. At a charge of 0, with one unpaired electron and 77% of the atoms' spin on two Ti, it has 1 Mg at 2.04 Å and 2 Ti at 2.16 Å, where O had 2 Ti at 1.91 Å and 1 Mg at 2.08 Å.", "With self-interaction taken out, the study in r²SCAN traps an electron 0.83 eV from the conduction-band bottom, at a charge of 0. Methods can differ by half an eV or more on such a carrier, even on one structure.", "At a charge of −1 the extra electrons spread widely from each of the search's usual starting structures that settled in PBEsol, whose conduction band lies too low. So four distorted starting structures were relaxed again at a k-point where that band lies 0.14 eV higher. None gave a settled structure with those electrons localised in the gap. A DX centre isn't ruled out.", "The remaining notes are on the crystal's structure and ground state.", "Learned potentials relaxed some other structures of this formula and put them higher, and DFT didn't calculate them, so one may still be lower."], "on_the_method": {"known_error": "Twenty donors' levels were 0.13 eV from measured ones on average, but the eight deeper than 0.1 eV were 0.3 off and the worst 1.2."}}, "run_times": {"this_property": ["Our DFT code, r²SCAN single point (26 atoms, 48 k-points): 7 s on 4 vCPUs (Intel Xeon 6975P-C).", "Our DFT code, HSE06 single point with band energies (26 atoms, 32 k-points, bands at 1 k-point): 62 s on 16 vCPUs (AMD EPYC).", "Our DFT code, r²SCAN single point with band energies (26 atoms, 75 k-points, bands at 4 k-points): 15 s on 4 vCPUs (Intel Xeon 6975P-C).", "Our DFT code, r²SCAN DFPT Γ-point phonons, permittivity and Born charges with their ground state (26 atoms, 48 k-points, further k-points of its own for the field's response): 72 s on 16 vCPUs (AMD EPYC).", "pydefect, finite-size charge corrections, 18 runs: 2 to 3 s each on 4 vCPUs, summing to 37 s.", "Its runs, timed or not, include those on the perfect crystal, and the semilocal search for the defect's structures."]}}